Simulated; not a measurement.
{"formula": "KLiNpCl5", "space_group": "C2/c", "property": "magnetic ground state among collinear orders", "method": {"name": "r²SCAN+rVV10", "program": "dft", "known_error": "On compounds of Ce, Yb and the actinides in our tests, it told rightly whether a magnet has a net moment or is an antiferromagnet in 29 of 41, and gave moments to 30 of 43 that have no magnetic order."}, "notes": ["The moments are spins alone, and a site's is that within a sphere whose radius is about 0.4 of its atom's shortest bond.", "The values with spin–orbit coupling rest on a further run, with no atom moved and the spins started along c. All the others leave it out. A small change in an actinide's spin doesn't show that the coupling matters little.", "A partly filled 5f shell has several states in r²SCAN, and a calculation can end in one that is up to 0.1 eV per atom above the lowest, with another gap and another ranking of the magnetic orders.", "The moments on neptunium are the spins alone, without the orbital moment, which opposes the spin and is usually as large or larger. The real moments on neptunium, and their order, may be quite different, or they may vanish.", "r²SCAN puts the filled 5f levels of neptunium too high and the empty ones too low, so the real gap may be much wider than r²SCAN's, as it was by 1.5 to 2 eV in our tests of three dioxides.", "With spin–orbit coupling a gap in r²SCAN+rVV10 is usually too narrow, so it needn't be nearer the real one than the gap without."], "caution": "Some of these results are doubtful; see the notes after them.", "structure": {"cell": {"a": 8.677, "b": 11.95, "c": 9.739, "beta": 112}, "sites": [["K", "4e", 0, 0.3626, 0.25], ["Li", "4e", 0, 0.6861, 0.25], ["Np", "4a", 0, 0, 0], ["Cl", "4e", 0, 0.1048, 0.25], ["Cl", "8f", 0.1289, 0.1998, 0.6285], ["Cl", "8f", 0.1794, 0.432, 0.9435]], "relaxed_in": "r²SCAN+rVV10", "starting_structure": "a calculated one from the Alexandria database"}, "values": {"magnetic_order": "ferromagnetic", "kind_of_order_is_decided_in_this_method": false, "net_moment_μB_per_formula_unit": 4.0, "magnetisation_T": 0.2, "site_moments_μB": {"Np": 3.68}, "with_spin_orbit": {"sizes_of_spin_moments_μB": {"Np": 3.56}, "net_spin_moment_μB_per_formula_unit": 3.88}, "without_it_on_the_same_k_points": {"sizes_of_spin_moments_μB": {"Np": 3.68}, "net_spin_moment_μB_per_formula_unit": 4.0}, "list_of_orders": [{"order": "spins opposed in none of the Np–Np pairs at 4.87 Å and half at 7.38 Å", "energy_meV_per_magnetic_atom": -1.5}, {"order": "spins opposed in half of the Np–Np pairs at 4.87 Å and none at 7.38 Å", "energy_meV_per_magnetic_atom": -0.5}, {"order": "spins opposed in half of the Np–Np pairs at 4.87 Å and 3/4 at 7.38 Å", "energy_meV_per_magnetic_atom": -0.3}, {"order": "parallel spins", "energy_meV_per_magnetic_atom": 0}, {"order": "spins opposed in all of the Np–Np pairs at 4.87 Å and all at 7.38 Å", "energy_meV_per_magnetic_atom": 1.1}]}, "ground_state": {"method": "r²SCAN+rVV10", "program": "dft", "energy_above_hull_meV_per_atom": 85}, "notes_on_the_results": {"notes": ["By their coarse meshes of k-points, the list's energies can be several meV off.", "The magnetic order is undecided, since the lowest states are too close to rank with confidence. One of them has opposed spins and no net moment, and the values are for another.", "This is the lowest state found from eight collinear starts. The list's distances and energies, per Np, are from rougher runs with fewer k-points, on the structure relaxed from parallel spins. With the full k-points, and relaxed only where that promised a gain, the best other state lies 0.1 meV per Np higher. In the rougher runs, an opposed order at +1.1 meV per Np has a gap in r²SCAN+rVV10 that is 0.11 eV wider than parallel spins'. The list leaves out further states, from +0.1 up."]}}